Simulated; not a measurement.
{"formula": "BaCeCuSe3", "space_group": "Cmcm", "property": "band gap", "method": {"name": "HSE06, without phonons or spin–orbit coupling", "program": "dft", "known_error": "We have no test on such magnets, and in our tests on 44 magnetic insulators of 3d metals HSE06 missed the measured gap by 0.7 eV on average."}, "notes": ["Whether the gap is direct is judged in the zone of the magnetic cell, which is twice as large as the crystal's primitive cell and folds its bands.", "The remaining notes are on the crystal's structure and ground state.", "r²SCAN leaves the 4f electron of trivalent Ce at the Fermi level, which can make an insulator a metal. A partly filled 4f shell has several states in r²SCAN, and a calculation can end in one that is up to 0.1 eV per atom above the lowest.", "r²SCAN+rVV10 can choose the wrong magnetic order, or give one to a crystal that really has none."], "caution": "Some of these results are doubtful; see the notes after them.", "values": {"band_gap_eV": 1.98, "gap_type": "indirect", "least_direct_gap_eV": 2.24}, "structure": {"cell": {"a": 4.252, "b": 13.88, "c": 11.006}, "sites": [["Ba", "4c", 0, 0.2547, 0.25], ["Ce", "4a", 0, 0, 0], ["Cu", "4c", 0, 0.5335, 0.25], ["Se", "4c", 0, 0.932, 0.25], ["Se", "8f", 0, 0.3615, 0.5706]], "relaxed_in": "r²SCAN+rVV10", "starting_structure": "a calculated one from the Open Quantum Materials Database"}, "ground_state": {"method": "r²SCAN+rVV10", "program": "dft", "energy_above_hull_meV_per_atom": 0, "band_gap_eV": 0.45, "magnetic_order": "antiferromagnetic", "kind_of_order_is_decided_in_this_method": false}, "notes_on_the_results": {"notes": ["HSE06's result is from a start with the d or f orbitals filled another way.", "From the usual start a spin shrank or turned over, and the run ended within 1 meV per atom of it, with no atom moved.", "The remaining notes are on the crystal's structure and ground state.", "The magnetic order is undecided, since the states that were compared may fill their orbitals differently.", "An earlier run with moments ended about 16 meV per atom below the ground state that is given, in a state of the electrons that the final runs didn't find again. So the crystal's energy is probably too high by about that, and the differences between its magnetic orders are in doubt."]}, "run_times": {"this_property": ["HSE06 single point with band energies, 2 runs (24 atoms, 12 k-points, bands at 7 k-points, spin-polarised): 19 to 28 min each on 32 vCPUs.", "PBEsol+U single point, 2 runs (24 atoms, 4 k-points, spin-polarised): 36 s to 12 min each on 4 vCPUs (Intel Xeon).", "PBEsol+U search for the lowest filling of the orbitals (24 atoms, 4 k-points, spin-polarised, light settings): 9.2 min on 4 vCPUs (Intel Xeon).", "Together these used 26 vCPU-hours."]}}